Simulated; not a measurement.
{"formula": "MgAlON", "space_group": "Pca2_1", "property": "relaxed structure and formation energy", "method": {"name": "r²SCAN", "program": "dft", "known_error": "On compounds other than oxides and halides in our tests, it missed measured formation enthalpies by 0.06 eV per atom and volumes by 1.6% on average. Its competing phases and elements may have used any of our builds. Put on one zero, their energies agreed within 0.13 meV per atom in nine of ten, but about one magnetic run in fifty ended in another state."}, "notes": ["A learned potential took the relaxation's first steps, and DFT finished it. No distortion of lower symmetry was looked for, except any that an order of spins or orbitals brings, so the crystal may be unstable against one.", "The hull is built from a list of measured and predicted phases of these elements, in the same method. Most of those were relaxed by a learned potential and then loosely by DFT, which in a few left the potential's cell as it was.", "The formation energy is relative to hcp Mg, fcc Al, O₂ molecules and N₂ molecules.", "Our list of phases has no other structure of this formula, so none was compared.", "The gap in r²SCAN is typically 20 to 30% too narrow, by our tests."], "values": {"formation_energy_eV_per_atom": -2.217, "energy_above_hull_meV_per_atom": 85, "cohesive_energy_eV_per_atom": 5.45, "band_gap_eV": 3.57, "gap_is_direct": true, "least_direct_gap_eV": 3.57, "density_g_per_cm3": 3.04, "volume_Å3_per_atom": 11.11, "magnetic_order": "none", "dimensions_of_bonding": 3, "is_polar": true, "nearest_neighbours_Å": {"Al–O": 1.85, "Al–N": 1.87, "Mg–O": 1.99}, "neighbours": {"Mg": "3 O (1 at 1.99, 1 at 2.00 and 1 at 2.02 Å) and 1 N at 2.03 Å [MgO₃N tetrahedron, angles 105 to 114°]", "Al": "1 O at 1.85 Å and 3 N (2 at 1.87 and 1 at 1.88 Å) [AlON₃ tetrahedron]", "O": "1 Al at 1.85 Å and 3 Mg (1 at 1.99, 1 at 2.00 and 1 at 2.02 Å)", "N": "3 Al (2 at 1.87 and 1 at 1.88 Å) and 1 Mg at 2.03 Å"}, "shortest_distances_of_other_pairs_Å": {"Mg–Al": 3.05, "Al–Al": 3.07, "Mg–Mg": 3.13}, "lowest_mixture_of_other_formulas": [{"formula": "AlN", "space_group": "P6_3mc", "share_of_atoms": 0.5, "formation_energy_eV_per_atom": -1.631, "structure_is_from": "the Materials Project"}, {"formula": "MgO", "space_group": "Fm-3m", "share_of_atoms": 0.5, "formation_energy_eV_per_atom": -2.973, "structure_is_from": "the Materials Project"}], "energy_above_that_mixture_meV_per_atom": 85}, "structure": {"cell": {"a": 5.525, "b": 6.355, "c": 5.062}, "sites": [["Mg", "4a", 0.0829, 0.1343, 0], ["Al", "4a", 0.0867, 0.6143, 0.0067], ["O", "4a", 0.067, 0.1382, 0.6016], ["N", "4a", 0.0975, 0.6105, 0.6374]], "relaxed_in": "r²SCAN", "before_relaxation": {"source": "a calculated one from the Open Quantum Materials Database", "space_group": "Pca2_1", "cell": {"a": 5.519, "b": 6.361, "c": 5.044}, "sites": [["Mg", "4a", 0.0833, 0.1341, 0], ["Al", "4a", 0.087, 0.6143, 0.0061], ["O", "4a", 0.067, 0.1375, 0.6008], ["N", "4a", 0.0967, 0.6112, 0.6356]]}}, "notes_on_the_results": {"notes": ["Through its 3 O and 1 N, Mg shares corners with 6 Mg (Mg–O–Mg 102 to 109°) and 6 Al. Through its 1 O and 3 N, Al shares corners with 6 Mg and 6 Al (Al–N–Al 110 to 113°).", "No moments survive from a start with parallel spins.", "The band gap is direct, at Γ."]}, "run_times": {"relaxation_and_ground_state": ["The learned potential PET-MAD, first guess at the structure, which DFT may not use (16 atoms): 14 s on 4 vCPUs (Intel Xeon).", "r²SCAN single point, 2 runs (16 atoms): 11 s (48 k-points, spin-polarised) and 28 s (240 k-points) on 4 vCPUs.", "r²SCAN relaxation (16 atoms, 48 k-points, 5 steps): 8 s on 4 vCPUs (AMD EPYC).", "r²SCAN single point with band energies (16 atoms, 48 k-points, bands at 93 k-points): 18 s on 16 vCPUs (Intel Xeon).", "r²SCAN single point with band energies (16 atoms, 48 k-points, bands at 4 k-points): 10 s on 4 vCPUs (AMD EPYC).", "Together these used 9.5 vCPU-minutes."]}}